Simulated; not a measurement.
{"formula": "MnSc3O7", "space_group": "P2_1", "property": "magnetic ordering temperature, exchange couplings and magnons", "method": {"name": "r²SCAN linear response, with a classical Monte Carlo", "program": "The DFT code and UppASD 6.0.2", "known_error": "On insulators it came within a fifth of the measured ordering temperature for 10 of 16 in our first test, but within a quarter for only 3 of 11 in a second, where it gave 0.5 to 5 times the measured one."}, "notes": ["These values belong to the calculated collinear order, which may well not be the real one, and another order would have others.", "The spins are turned slightly, with all the electrons free to relax, and the energy is mapped on E = −Σ J e·e over pairs of unit vectors, so a positive J favours parallel spins.", "The response is on a k-mesh of 75 points, with 452 empty bands and a smearing of 0.05 eV.", "The response leaves out the U with which the crystal was relaxed.", "The model leaves out anisotropy, which can hold a collinear order against a small gain.", "The Curie–Weiss temperature is much rougher than an ordering temperature, and can have the wrong sign where couplings compete.", "A coupling's neighbours are the number of such pairs that an atom of its first site has, on average.", "With the same couplings, quantum spins S would have mean-field and Curie–Weiss temperatures (S + 1)/S times as large as these classical ones.", "For Cr, Mn, Fe and Ni, r²SCAN's couplings are about 1.1 to 1.7 times too strong (judging by Alaei et al., arXiv:2504.15764). Classical spins order too low, which partly hides that in the temperature.", "An element's sites are numbered as they come in the structure.", "The remaining notes are on the crystal's structure and ground state.", "In our tests on oxides, the gap in r²SCAN with a U missed measured ones by 0.5 eV on average, and was about as often too wide as too narrow.", "r²SCAN+U can choose the wrong magnetic order, or give one to a crystal that really has none."], "caution": "Some of these results are doubtful; see the notes after them.", "values": {"neel_temperature_K": null, "mean_field_temperature_K": null, "curie_weiss_temperature_K": 74, "model_keeps_the_order": false, "magnon_bandwidth_meV": null, "mean_spins_with_what_they_induce_μB": {"Mn": 1.83}, "chief_couplings": [{"pair": "Mn–Mn", "distance_Å": 3.44, "neighbours": 2, "spins": "parallel", "J_meV": 4.39}, {"pair": "Mn–Mn", "distance_Å": 5.95, "neighbours": 2, "spins": "opposed", "J_meV": 0.27}, {"pair": "Mn–Mn", "distance_Å": 6.1, "neighbours": 2, "spins": "parallel", "J_meV": 0.32}, {"pair": "Mn–Mn", "distance_Å": 6.89, "neighbours": 2, "spins": "opposed", "J_meV": 1.59}, {"pair": "Mn–Mn", "distance_Å": 6.89, "neighbours": 2, "spins": "parallel", "J_meV": 0.35}, {"pair": "Mn–Mn", "distance_Å": 6.91, "neighbours": 2, "spins": "opposed", "J_meV": 0.59}, {"pair": "Mn–Mn", "distance_Å": 7.68, "neighbours": 2, "spins": "opposed", "J_meV": 1.9}]}, "structure": {"cell": {"a": 5.952, "b": 6.881, "c": 6.101, "beta": 110.21}, "sites": [["Mn", "2a", 0.0017, 0, 0.4949], ["Sc", "2a", 0.0029, 0.2623, 0.9621], ["Sc", "2a", 0.4576, 0.7422, 0.5143], ["Sc", "2a", 0.4694, 0.0131, 0.9521], ["O", "2a", 0.0751, 0.7507, 0.4231], ["O", "2a", 0.0813, 0.9719, 0.8251], ["O", "2a", 0.0973, 0.542, 0.8365], ["O", "2a", 0.3127, 0.4504, 0.5408], ["O", "2a", 0.3323, 0.0326, 0.5782], ["O", "2a", 0.3745, 0.2487, 0.1307], ["O", "2a", 0.3832, 0.7866, 0.1568]], "relaxed_in": "r²SCAN+U (U = 1.7 eV on Mn)", "starting_structure": "a calculated one from the Alexandria database"}, "ground_state": {"method": "r²SCAN+U", "program": "dft", "energy_above_hull_meV_per_atom": 97, "magnetic_order": "antiferromagnetic"}, "notes_on_the_results": {"notes": ["In this calculation it is an insulator. The moments on O7 (0.30 μB) and O4 (0.41 μB) count as induced, and not as spins.", "All of one atom's couplings add up to: Mn +0.68 meV. In such a sum each counts as positive where it favours this order. The model fades them out between 7 and 14 Å, and each sum is of the faded ones, though the chief couplings are given whole. Couplings that aren't listed change these sums markedly. In the model, parallel spins lie 9.2 meV per spin below this order, with the structure held.", "Cooled in UppASD, the model ends in another collinear order, 9.2 meV per spin below this order. That gain is 96.4% of the cooled state's energy. In that state the Mn–Mn pairs at 6.89 Å that are opposed in this order have a mean cosine of +1.00, and the Mn–Mn pairs at 7.68 Å that are opposed in this order have a mean cosine of +1.00.", "In a classical Monte Carlo (UppASD) the cooled state orders at 53 K, against 74 K in mean field. Since that state isn't the collinear order that was calculated, neither of its temperatures is given as a value. Couplings from small turns may not hold so far from the calculated order, so they suggest only that turning some spins would lower it.", "In our tests this response put near neighbours' couplings up to about 4 meV too far in favour of the order that it started from. With couplings as weak as these, that can decide whether the order is stable, and raise its temperature and its magnons' energies and speeds.", "The remaining notes are on the crystal's structure and ground state.", "The crystal's relaxation began in space group C222_1 with 22 atoms in the primitive cell, and didn't keep that symmetry.", "Against the structure on which the magnetic orders were first compared, the lowest one's relaxation strains the crystal by up to 1.8% and shifts atoms by up to 0.26 Å."]}, "run_times": {"this_property": ["r²SCAN single point (44 atoms, 36 k-points, spin-polarised, light settings): 16 s on 16 vCPUs (AMD EPYC).", "r²SCAN single point with exchange couplings (44 atoms, 75 k-points, spin-polarised): 25 min on 32 vCPUs (AMD EPYC).", "UppASD, classical Heisenberg Monte Carlo temperature scan with the model's ground state (4 spins and 196 couplings per cell, supercells of some thousands of spins): 32 s on 16 vCPUs (AMD EPYC).", "Together these used 14 vCPU-hours."]}}